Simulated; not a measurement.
{"formula": "Hf2C", "space_group": "Fd-3m", "property": "dilute substitutional solute", "of": {"solute": "Bi"}, "method": {"name": "r²SCAN supercell, relaxed in a fixed cell and corrected for its strain", "program": "dft", "known_error": "In pure non-magnetic metals, plain r²SCAN missed 22 measured heats of solution by 0.13 eV on average and up to 0.5, 32 changes of volume by 0.6 Å³ and up to 3.8, with transition metals' the worst, and 18 bindings with a vacancy by 0.07 eV and up to 0.2, and all three heats at saturation were 0.3 to 0.7 eV too high; no compound was checked."}, "notes": ["One atom of Bi took the place of one of Hf or C in a supercell of 72 atoms that repeats every 11.3 Å, and the atoms were relaxed in the fixed cell. Each of two unlike sites was calculated.", "The values leave out spin–orbit coupling."], "values": {"replaces": "Hf", "heat_of_solution_from_its_element_eV": 4.05, "chemical_potential_of_the_replaced_atom_for_that_heat_from_its_element_eV": 0.0, "heat_of_solution_at_saturation_eV": 4.69, "change_of_volume_Å3_per_solute_atom": 5.6}, "structure": {"origin_choice": 2, "cell": {"a": 9.244}, "sites": [["Hf", "32e", 0.2445, 0.2445, 0.2445], ["C", "16c", 0, 0, 0]], "relaxed_in": "r²SCAN", "starting_structure": "a calculated one from the Alexandria database"}, "ground_state": {"method": "r²SCAN", "program": "dft", "energy_above_hull_meV_per_atom": 8, "magnetic_order": "none"}, "notes_on_the_results": {"notes": ["Its heat of solution on Hf is 4.05 eV, counted from rhombohedral Bi (space group R-3m). That is for the growth of the host that favours the solute most, with a chemical potential, counted from the element at 0 K, of 0.00 eV for Hf, in equilibrium with elemental Hf. The heat would be 4.66 eV on C, in the growth that favours each. At saturation the heat on Hf is 4.69 eV, with chemical potentials, counted from the elements at 0 K, of −0.64 eV for Bi and 0.00 eV for Hf, in equilibrium with elemental Hf and solid Hf₂Bi from the Materials Project. The higher the heat at saturation, the less dissolves.", "With the Bi on Hf, relaxing moves the nearest atoms: 3 C by 0.18 Å outwards. The Bi ends 0.65 Å off the site, and as nearest neighbours has 3 C at 2.87 Å and 9 Hf at 2.97 to 3.31 Å. By the cell's stress and the host's bulk modulus, each atom of Bi would swell the crystal by 5.6 Å³, or 34% of a mean atom's volume. This state has no moments, and no run started with one on the solute.", "On C the Bi would change the volume by +24.7 Å³, and has 6 Hf at 2.66 Å.", "No site between the atoms was calculated. Each cell was relaxed again after the Bi had been pushed 0.3 Å off its place, so that no symmetry could hold it. That gained no more than 0.02 eV. A lower form may still have been missed. Zero-point motion and the entropy of vibrations are left out."]}, "run_times": {"this_property": ["Choice of a supercell: 2 s on 16 vCPUs (Intel Xeon).", "r²SCAN single point, 3 runs (12 atoms, 750 k-points): 2.1 to 2.7 min each on 4 vCPUs (Intel Xeon), summing to 7.1 min.", "r²SCAN single point, 2 runs (72 atoms, 5×5×5 k-mesh): 4.5 to 19 min each on 16 vCPUs.", "r²SCAN relaxation in a fixed cell, 6 runs (72 atoms, 18 k-points): from 89 s (4 steps) to 5.1 min (5 steps) on 16 vCPUs, summing to 18 min.", "Together these used 12 vCPU-hours.", "Its runs, timed or not, include those on the perfect crystal, but not any shared ones behind its elements' energies and its competing phases."]}}